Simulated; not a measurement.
{"formula": "CaScZrPt2", "space_group": "I-4m2", "property": "plasma frequency and Fermi velocity", "method": {"name": "r²SCAN", "program": "The DFT code and BoltzTraP2 26.3.1", "known_error": "In our tests on 28 metals, its plasma frequencies missed the measured ones by 13% in the median and were mostly too high, most of all in the magnets Fe and FeSn, at 1.7 and 2.6 times the measured."}, "notes": ["BoltzTraP2 interpolated the bands from 399 irreducible k-points. The sums over the Fermi surface are at 300 K, without spin–orbit coupling. The plasma frequency is Drude's, unscreened. All electrons are taken to have one mean free path λ, which isn't calculated. Correlations that make electrons heavier are left out."], "structure": {"cell": {"a": 4.549, "c": 11}, "sites": [["Ca", "2a", 0, 0, 0], ["Sc", "2c", 0, 0.5, 0.25], ["Zr", "2d", 0, 0.5, 0.75], ["Pt", "4e", 0, 0, 0.3816]], "relaxed_in": "r²SCAN", "starting_structure": "a calculated one from the Alexandria database"}, "values": {"plasma_frequency_eV": 3.12, "rms_fermi_velocity_1e5_m_per_s": 3.33, "resistivity_times_mean_free_path_1e-16_ohm_m2": 18.0, "lowest_plasma_frequency_eV": 3.04, "highest_plasma_frequency_eV": 3.28, "resistivity_times_mean_free_path_along_best_axis_1e-16_ohm_m2": 16.3, "resistivity_times_mean_free_path_along_worst_axis_1e-16_ohm_m2": 19.0}, "ground_state": {"method": "r²SCAN", "program": "dft", "energy_above_hull_meV_per_atom": 53, "magnetic_order": "none"}, "notes_on_the_results": {"notes": ["The plasma frequency is 3.04 eV in the ab plane and 3.28 along c, with a root mean square of 3.12. On their own k-mesh, these sums have 0.77 states per eV and atom at the Fermi level.", "The resistivity times λ is 19.0 × 10⁻¹⁶ Ω m² in the ab plane and 16.3 along c, with a harmonic mean of 18.0."]}, "run_times": {"this_property": ["r²SCAN single point with band energies, 4 runs (5 atoms, 400 k-points): from 14 s (bands at 66 k-points) to 33 s (bands at 320 k-points) on 4 vCPUs (AMD EPYC), summing to 1.7 min.", "r²SCAN single point with band energies (5 atoms, 400 k-points, bands at 399 k-points): 9 s on 16 vCPUs (AMD EPYC).", "BoltzTraP2, band interpolation and Boltzmann transport, 3 runs (5 atoms, 3 bands): from 3 s (66 irreducible k-points) to 4 s (399 irreducible k-points) on 4 vCPUs (Intel Xeon), summing to 10 s.", "Together these used 9.9 vCPU-minutes."]}}